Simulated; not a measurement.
{"formula": "Ta2CuSi", "space_group": "Amm2", "property": "electric field gradients and quadrupole couplings", "method": {"name": "r²SCAN", "program": "dft", "known_error": "In our tests on 74 crystals, 83 quadrupole couplings of various elements lay typically 10% from the measured ones, and within 25% four times in five, though small ones can be far off."}, "notes": ["The gradients are for atoms at rest. Vzz is the tensor's principal value of largest size. A coupling is the size of eQVzz/h, for the isotope's tabulated quadrupole moment Q (Stone, IAEA, INDC(NDS)-0833, 2021). A site's number counts its element's sites in the structure's order.", "Spin–orbit coupling is left out, which can move the gradients at and beside Ta. In our tests it moved some heavy elements' by next to nothing, and Bi's in Bi₂Se₃ by over half."], "caution": "Some of these results are doubtful; see the notes after them.", "structure": {"cell": {"a": 3.609, "b": 3.435, "c": 9.662}, "sites": [["Ta", "2a", 0, 0, 0], ["Ta", "2b", 0.5, 0, 0.3153], ["Cu", "2a", 0, 0, 0.7296], ["Si", "2b", 0.5, 0, 0.5888]], "relaxed_in": "r²SCAN", "starting_structure": "a calculated one from the Alexandria database"}, "values": {"sites": {"Ta1": {"Vzz_1e21_V_per_m2": -14.6, "asymmetry": 0.83, "isotope": "181Ta", "quadrupole_coupling_size_MHz": 1117, "highest_NQR_line_MHz": 222}, "Ta2": {"Vzz_1e21_V_per_m2": 5.67, "asymmetry": 0.83, "isotope": "181Ta", "quadrupole_coupling_size_MHz": 434, "highest_NQR_line_MHz": 86.2}, "Cu": {"Vzz_1e21_V_per_m2": 1.47, "asymmetry": 0.11, "Vzz_axis": "along a", "isotope": "63Cu", "quadrupole_coupling_size_MHz": 7.8, "highest_NQR_line_MHz": 3.91}, "Si": {"Vzz_1e21_V_per_m2": 0.76, "asymmetry": 0.5}}}, "ground_state": {"method": "r²SCAN", "program": "dft", "energy_above_hull_meV_per_atom": 91, "magnetic_order": "none"}, "notes_on_the_results": {"notes": ["By Löwdin's projections, Cu's d orbitals hold 9.57 electrons, and dxy + dx²−y² − (dxz + dyz)/2 − dz² is +0.03, with z along the axis of Vzz. These counts move charge from anions to cations, so they compare only between sites with like neighbours, and to about 0.03 electron. A positive imbalance makes Vzz more positive, but uneven p orbitals, which aren't counted, often outweigh it.", "At Ta1, Ta2 and Si, a coarser mesh of k-points may change the gradient by up to a quarter, or by 0.04 × 10²¹ V/m² where it is small.", "Where the asymmetry is near 1, Vzz's sign and axis say little."]}, "run_times": {"this_property": ["r²SCAN single point with electric field gradients, 2 runs (4 atoms): 14 s (6,912 k-points) and 27 s (16,896 k-points) on 16 vCPUs (AMD EPYC).", "r²SCAN single point (4 atoms, 3,600 k-points): 33 s on 4 vCPUs (AMD EPYC).", "Together these used 13 vCPU-minutes."]}}